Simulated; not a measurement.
{"formula": "RbCe(CO3)2", "space_group": "C2/c", "property": "magnetic ground state among collinear orders", "method": {"name": "r²SCAN+U (U = 1 eV on Ce)", "program": "dft", "known_error": "On oxides and halides of Ce and uranium we have tested it on only two measured magnets, which are too few to give its error."}, "notes": ["The moments are spins alone, and a site's is that within a sphere whose radius is about 0.4 of its atom's shortest bond.", "This is the lowest state found from 11 collinear starts.", "The electrons with a U may settle in several states, and this is the lowest that a search found in this cell. The moment on Ce is the spin alone, without the orbital moment, which opposes the spin and is usually larger.", "In our tests on UO₂, CeO₂ and CeF₃, the gap in r²SCAN+U was about 1 to 3 eV too narrow (against the measured gaps in Chen and Kaltsoyannis, J. Phys. Chem. C 126, 11426, 2022; Lukens et al., Chemical Science, 2023; and Itoh et al., Journal of Luminescence, 2009)."], "caution": "Some of these results are doubtful; see the notes after them.", "values": {"magnetic_order": "ferromagnetic", "kind_of_order_is_decided_in_this_method": false, "net_moment_μB_per_formula_unit": 1.0, "magnetisation_T": 0.079, "site_moments_μB": {"Ce": 0.95}}, "structure": {"cell": {"a": 8.904, "b": 9.865, "c": 7.226, "beta": 111.42}, "sites": [["Rb", "4e", 0, 0.1224, 0.25], ["Ce", "4e", 0, 0.6045, 0.25], ["C", "8f", 0.2304, 0.3821, 0.2591], ["O", "8f", 0.0909, 0.3846, 0.1129], ["O", "8f", 0.1744, 0.2179, 0.7186], ["O", "8f", 0.2355, 0.0178, 0.6198]], "relaxed_in": "r²SCAN+U (U = 1 eV on Ce)", "starting_structure": "a calculated one from the Alexandria database"}, "ground_state": {"method": "r²SCAN+U", "program": "dft", "energy_above_hull_meV_per_atom": 0}, "notes_on_the_results": {"notes": ["The lowest orders that were compared lie within 1 meV per magnetic atom of each other, so in this method the crystal would order only below about 10 K, if at all, unless other pairs of spins couple more strongly.", "The magnetic order is undecided, since the lowest states are too close to rank with confidence. One of them has opposed spins and no net moment, and the values are for another."]}}